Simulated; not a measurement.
{"step": "cyclo[CH(SiH2)CHCHCHCH]* → cyclo[CH(SiH)CHCHCHCH]* + H*", "face": "ScSi(010)", "about": "Part of a network of reactions for the thermal atomic layer deposition of ScSi on itself. The slab was cut from the crystal at rev-vdW-DF2's lattice (a = 3.975, b = 9.870, c = 3.658 Å), and is 7.6 Å thick, with its lowest 50% of atoms held and Sc and Si outermost. In rev-vdW-DF2 it had the lowest surface energy of 26 endings of 9 low-index faces that aren't polar, each in its smallest cell, at chemical potentials midway between those of the film's equilibria with its two neighbouring solids. In rev-vdW-DF2's tests of this slab with Cl, CO and an adatom, a finer k-mesh than the energies' moved an energy of adsorption by up to 0.01 eV (0.6%), a wider cell (where the site was the same) by 0.007 eV (0.3%), and more held layers by 0.02 eV (1.1%), where the percentages are of those energies' mean size. Its low work function can bring the program's warning of density in the vacuum, but 7.5 Å more vacuum moved the energies of HN(CH₃)₂, CH₃ and Br by at most 0.001 eV (0.1% of their binding).", "method": "Plane-wave PAW DFT in our DFT code. rev-vdW-DF2 made the structures and vibrations, from starts that learned potentials proposed, and r²SCAN+rVV10, optB88-vdW and RPBE are single points on those structures. optB88-vdW is close kin to rev-vdW-DF2, so their agreement shows little, and RPBE has no dispersion, so it binds large fragments too weakly. A star marks what is adsorbed. Each fragment is alone in its cell on a clean face, where a film that grows is crowded and rough. Energies are electronic, with no zero-point energy unless they say so. The slab is Sc32Si32, with its lowest 32 atoms held, in a cell of 1.16 nm² by 25 Å, with a dipole correction. Its k-mesh is 2×2 shifted for structures and 3×3 for energies, which are extrapolated from a Gaussian smearing of 0.2 eV. Each energy had a search for lower electronic states. rev-vdW-DF2's also tested for a magnet, and the other methods have spin only where it found one. Wavenumbers are with the slab held still, so by the reduced mass the stretch of a bond to one of its atoms is too low, by up to about half where that atom is much the lighter. Reactants and products are each at their lowest found, and apart, from runs that aren't among those timed here. Atoms count as bonded within 1.22 times the sum of their covalent radii plus 0.1 Å, and hollows of different stacking aren't told apart.", "search": "The learned potential PET-MAD began 18 scans and 40 guesses with the bonds half made, and refined the lowest, which it also tried at 24 other places. Another learned potential climbed from 32 copies of the lowest tops. DFT tried 3 of the lowest paths, and a lower one may exist. Moves between sites and conformers are taken to be faster than the step. One calculator jumped between all these structures, which is the likely cause of any warning on its trajectory's energy.", "known_errors": ["Against 15 barriers of small molecules on Ru, Rh, Ir and NiAl, derived from measurements (three are those of functionals that match molecular beams, one of them RPBE), the mean absolute error was 0.41 eV (46% of the mean size) in rev-vdW-DF2, 0.50 (55%) in r²SCAN+rVV10, 0.35 (39%) in optB88-vdW and 0.16 (18%) in RPBE. On average rev-vdW-DF2 put the 7 from the gas 0.56 eV (77%) too low, the 5 splittings on the surface 0.29 eV (31%) too low and the 3 recombinations 0.28 eV (22%) too high. In rev-vdW-DF2, 29 differences between them of over 0.2 eV (0.87 on average) were 58% off, and 86% had the right sign. So rev-vdW-DF2 missed our pass mark (0.2 eV and 25%, with differences under 50% off and 85% right in sign). RPBE met it. Trends between faces are barely tested. No measured case had a halogen, a precursor or a large ligand, or was on Mo or a silicide.", "A random 162 steps were searched again on PET-MAD alone, about three times as hard and from another seed. In rev-vdW-DF2 its top was over 0.1 eV lower (about 14% of a typical barrier) in 24, and that much higher in 11. Only 10 of the lower ones were converged saddles that lead to the products, and those were at most 0.5 eV lower.", "As a test of the program alone, VASP made r²SCAN+rVV10 single points on the same structures for 1099 steps of smaller fragments without spin. Its barriers differed from our DFT code's by a mean 0.004 eV (0.6% of their mean size), and by at most 0.03."], "outcome": "The top is a saddle that was converged on DFT's forces, with a negative curvature along its mode. DFT relaxations from its two sides gave the structures before and after it. Those could stop at 0.05 eV/Å, so either may be a shelf and no true minimum.", "top_above_the_reactants_eV": {"rev-vdW-DF2": 0.67, "r²SCAN+rVV10": 0.72, "optB88-vdW": 0.73, "RPBE": 0.77, "range": "0.10 eV, 14% of their mean size (0.06 eV without RPBE)"}, "reaction_energy_eV": {"rev-vdW-DF2": 0.02, "r²SCAN+rVV10": 0.02, "optB88-vdW": 0.06, "RPBE": 0.09, "range": "0.07 eV, of values near zero (0.04 eV without RPBE)", "signs": "too near zero to tell"}, "rates": {"about": "By transition-state theory, at kT/h over the highest in free energy of the top and the two sides, with no tunnelling, diffusion or count of equivalent paths. Where two fragments meet, a constant is per site, and is to be multiplied by both coverages. The adsorbate's atoms vibrate harmonically on a rigid slab, with imaginary modes and those under 50 cm⁻¹ raised to that, which understates the entropy of what is loosely bound.", "°C": [200, 300, 400], "forward": {"rev-vdW-DF2_zero_point_change_to_the_top_eV": -0.11, "rev-vdW-DF2_prefactor_over_the_top_at_300_°C_per_s": "9.0e+12", "log10_rate_constant_per_s": {"rev-vdW-DF2": [6.9, 8.0, 8.8], "r²SCAN+rVV10": [6.4, 7.6, 8.5], "optB88-vdW": [6.2, 7.5, 8.3], "RPBE": [5.9, 7.2, 8.1], "range": [1.0, 0.8, 0.7], "range_without_RPBE": [0.7, 0.5, 0.5]}}, "backward": {"rev-vdW-DF2_zero_point_change_to_the_top_eV": -0.05, "rev-vdW-DF2_prefactor_over_the_top_at_300_°C_per_s": "1.2e+13", "log10_rate_constant_per_s": {"rev-vdW-DF2": [6.6, 7.8, 8.6], "r²SCAN+rVV10": [6.1, 7.4, 8.3], "optB88-vdW": [6.4, 7.6, 8.5], "RPBE": [6.3, 7.5, 8.4], "range": [0.5, 0.4, 0.3], "range_without_RPBE": [0.5, 0.4, 0.3]}}}, "in_rev-vdW-DF2": {"apart": {"cyclo[CH(SiH2)CHCHCHCH]*": "Si to 2 Sc; H to 1 Sc; C to 1 Sc (×2)", "H*": "H to 2 Sc", "cyclo[CH(SiH)CHCHCHCH]*": "Si to 2 Sc and 1 Si; H to 1 Sc; C to 1 Sc"}, "along_the_path": {"before": {"eV_against_the_top_on_the_structures_mesh": -0.27, "parting_Si1–H3_Å": 1.6, "bonded": "Si to 2 Sc and 1 Si; H to 1 Sc (×2); C to 1 Sc (×3)"}, "top": {"eV_against_the_top_on_the_structures_mesh": 0.0, "parting_Si1–H3_Å": 2.46, "bonded": "Si to 2 Sc and 1 Si; H to 1 Sc (×2); C to 1 Sc"}, "after": {"eV_against_the_top_on_the_structures_mesh": -0.6, "parting_Si1–H3_Å": 3.77, "bonded": "Si to 2 Sc and 1 Si; H to 1 Sc; H to 2 Sc; C to 1 Sc (×2)"}}, "at_the_top": {"bonds_to_the_slab_Å": {"Si1–Si(s)": [2.38], "Si1–Sc(s)": [2.62, 2.73], "H2–Sc(s)": [2.04], "H3–Sc(s)": [1.93], "C8–Sc(s)": [2.77]}, "own_bonds_Å": {"Si1–H2": 1.62, "Si1–C4": 1.95, "C4–C6": 1.49, "C6–C8": 1.38, "C8–C10": 1.46, "C4–C12": 1.48, "C10–C12": 1.38}, "bader_charge_e": -1.22, "bader_charges_e": {"Si1": 0.85, "C4": -0.54, "C6": -0.13, "C8": -0.13, "C10": -0.12, "C12": -0.12}, "work_function_eV": {"clean": 2.93, "with_it": 3.17}, "d_band_centre_of_the_bonded_atoms_when_clean_eV": 1.38, "largest_move_of_a_slab_atom_Å": 0.12, "wavenumbers_cm-1": "390i 60 80 111 135 163 193 225 255 351 415 462 564 653 695 722 806 808 843 857 893 938 969 1005 1055 1083 1142 1200 1204 1265 1353 1423 1428 1492 2943 3075 3086 3105 3111", "structure_Å": "Si1 0.00 0.00 1.67; H2 -1.33 -0.90 1.92; H3 1.07 2.19 1.91; C4 1.04 -0.90 3.05; H5 0.64 -0.47 3.99; C6 2.49 -0.68 2.83; H7 2.98 0.29 2.94; C8 3.10 -1.89 2.57; H9 4.16 -2.05 2.41; C10 2.09 -2.94 2.62; H11 2.29 -4.01 2.50; C12 0.88 -2.37 2.93; H13 -0.06 -2.90 3.11; Si(s) 0.61 -0.64 -0.54; Sc(s) 0.36 2.08 0.12; Sc(s) -2.11 -0.63 0.06; Sc(s) 3.28 -0.65 0.09"}}, "run_times": ["a search for a fragment's poses with the learned potential PET-MAD (77 atoms): 550 s on 16 vCPUs (AMD EPYC).", "a search for a step's saddles with the learned potential PET-MAD (77 atoms): 1,205 s on 16 vCPUs (Intel Xeon).", "rev-vdW-DF2 search for a saddle and its ends in our DFT code, with the learned potential PET-MAD choosing the steps, 2 runs (77 atoms): 414 to 2,390 s each on 16 vCPUs (AMD EPYC, Intel Xeon).", "rev-vdW-DF2 relaxation of a slab in our DFT code (64 atoms): 66 s on 16 vCPUs (Intel Xeon).", "rev-vdW-DF2 single point on a slab in our DFT code, with a search for lower electronic states, 3 runs (64 to 77 atoms): 26 to 360 s each on 16 vCPUs (AMD EPYC, Intel Xeon).", "r²SCAN+rVV10 single point on a slab in our DFT code, with a search for lower electronic states, 2 runs (64 to 77 atoms): 99 to 101 s each on 16 vCPUs (AMD EPYC).", "optB88-vdW single point on a slab in our DFT code, with a search for lower electronic states, 2 runs (64 to 77 atoms): 34 to 124 s each on 16 vCPUs (AMD EPYC).", "RPBE single point on a slab in our DFT code, with a search for lower electronic states, 2 runs (64 to 77 atoms): 42 to 48 s each on 16 vCPUs (AMD EPYC, Intel Xeon).", "searches for saddles and their ends with a learned potential, and not DFT (77 atoms): 17 s on one shared H100.", "rev-vdW-DF2 force constants of an adsorbate by finite differences in our DFT code, 3 runs (77 atoms): 386 to 1,471 s each on 16 vCPUs (AMD EPYC, Intel Xeon)."]}